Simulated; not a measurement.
{"step": "AlH2(CH3)* → AlH(CH3)* + H*", "face": "Al₃Ti(110)", "about": "Part of a network of reactions for the thermal atomic layer deposition of Al3Ti on itself. The slab was cut from the crystal at rev-vdW-DF2's lattice (a = 3.833, c = 8.610 Å), and is 8.1 Å thick, with its lowest 57% of atoms held and Al outermost. In rev-vdW-DF2 it had the lowest surface energy of 23 endings of 9 low-index faces that aren't polar, each in its smallest cell, at chemical potentials midway between those of the film's equilibria with its two neighbouring solids. In rev-vdW-DF2's tests of this slab with Cl, CO and an adatom, a finer k-mesh than the energies' moved an energy of adsorption by up to 0.03 eV (1.9%), a wider cell (where the site was the same) by 0.007 eV (0.5%), and more held layers by 0.07 eV (4.5%), where the percentages are of those energies' mean size.", "method": "Plane-wave PAW DFT in our DFT code. rev-vdW-DF2 made the structures and vibrations, from starts that learned potentials proposed, and r²SCAN+rVV10, optB88-vdW and RPBE are single points on those structures. optB88-vdW is close kin to rev-vdW-DF2, so their agreement shows little, and RPBE has no dispersion, so it binds large fragments too weakly. A star marks what is adsorbed. Each fragment is alone in its cell on a clean face, where a film that grows is crowded and rough. Energies are electronic, with no zero-point energy unless they say so. The slab is Al66Ti18, with its lowest 48 atoms held, in a cell of 1.40 nm² by 25 Å, with a dipole correction. Its k-mesh is 2×2 shifted for structures and 3×3 shifted for energies, which are extrapolated from a Gaussian smearing of 0.2 eV. Each energy had a search for lower electronic states. rev-vdW-DF2's also tested for a magnet, and the other methods have spin only where it found one. Wavenumbers are with the slab held still, so by the reduced mass the stretch of a bond to one of its atoms is too low, by up to about half where that atom is much the lighter. Reactants and products are each at their lowest found, and apart, from runs that aren't among those timed here. Free molecules and solids were relaxed in rev-vdW-DF2 too, in cells and meshes of their own, and each method has one cutoff for them and the slab. Atoms count as bonded within 1.22 times the sum of their covalent radii plus 0.1 Å, and hollows of different stacking aren't told apart.", "search": "The learned potential PET-MAD began 18 scans and 40 guesses with the bonds half made, and refined the lowest, which it also tried at 24 other places. Another learned potential climbed from 32 copies of the lowest tops. DFT tried 3 of the lowest paths, and a lower one may exist. Moves between sites and conformers are taken to be faster than the step. One calculator jumped between all these structures, which is the likely cause of any warning on its trajectory's energy.", "known_errors": ["Against 15 barriers of small molecules on Ru, Rh, Ir and NiAl, derived from measurements (three are those of functionals that match molecular beams, one of them RPBE), the mean absolute error was 0.41 eV (46% of the mean size) in rev-vdW-DF2, 0.50 (55%) in r²SCAN+rVV10, 0.35 (39%) in optB88-vdW and 0.16 (18%) in RPBE. On average rev-vdW-DF2 put the 7 from the gas 0.56 eV (77%) too low, the 5 splittings on the surface 0.29 eV (31%) too low and the 3 recombinations 0.28 eV (22%) too high. In rev-vdW-DF2, 29 differences between them of over 0.2 eV (0.87 on average) were 58% off, and 86% had the right sign. So rev-vdW-DF2 missed our pass mark (0.2 eV and 25%, with differences under 50% off and 85% right in sign). RPBE met it. Trends between faces are barely tested. No measured case had a halogen, a precursor or a large ligand, or was on Mo or a silicide.", "In all 26 whole reactions that were checked against tabulated enthalpies (of metal halides, carbonyls and RuO₄), all four methods put the way from the gaseous precursor to the film too far uphill, by a mean 1.6 to 1.9 eV a molecule (47% to 57% of the mean size). Their spread doesn't show this error, and how it's shared among the steps is unknown.", "A random 162 steps were searched again on PET-MAD alone, about three times as hard and from another seed. In rev-vdW-DF2 its top was over 0.1 eV lower (about 14% of a typical barrier) in 24, and that much higher in 11. Only 10 of the lower ones were converged saddles that lead to the products, and those were at most 0.5 eV lower.", "As a test of the program alone, VASP made r²SCAN+rVV10 single points on the same structures for 1099 steps of smaller fragments without spin. Its barriers differed from our DFT code's by a mean 0.004 eV (0.6% of their mean size), and by at most 0.03."], "outcome": "The top is a saddle that was converged on DFT's forces, with a negative curvature along its mode. DFT relaxations from its two sides gave the structures before and after it. Those could stop at 0.05 eV/Å, so either may be a shelf and no true minimum.", "top_above_the_free_molecule_eV": {"rev-vdW-DF2": -1.56, "r²SCAN+rVV10": -1.78, "optB88-vdW": -1.48, "RPBE": -1.09, "range": "0.69 eV, 47% of their mean size (0.30 eV without RPBE)", "signs": "agree"}, "reaction_energy_eV": {"rev-vdW-DF2": 0.05, "r²SCAN+rVV10": 0.07, "optB88-vdW": 0.1, "RPBE": 0.12, "range": "0.07 eV, of values near zero (0.05 eV without RPBE)", "signs": "agree"}, "in_rev-vdW-DF2": {"apart": {"AlH2(CH3)*": "Al to 2 Al and 1 Ti; H to 1 Al (×2)", "AlH(CH3)*": "Al to 3 Al and 1 Ti; H to 1 Al", "H*": "H to 2 Al and 1 Ti"}, "along_the_path": {"before": {"eV_against_the_top_on_the_structures_mesh": -0.34, "parting_Al1–H6_Å": 1.81, "bonded": "Al to 4 Al and 1 Ti; H to 1 Al (×2)"}, "top": {"eV_against_the_top_on_the_structures_mesh": 0.0, "parting_Al1–H6_Å": 2.84, "bonded": "Al to 4 Al and 1 Ti; H to 1 Al (×2)"}, "after": {"eV_against_the_top_on_the_structures_mesh": -0.08, "parting_Al1–H6_Å": 3.36, "bonded": "Al to 3 Al and 1 Ti; H to 2 Al; H to 1 Al"}}, "at_the_top": {"bonds_to_the_slab_Å": {"Al1–Al(s)": [2.66, 2.87, 2.9, 3.17], "Al1–Ti(s)": [2.68], "H6–Al(s)": [1.69], "H7–Al(s)": [1.73]}, "own_bonds_Å": {"Al1–C2": 1.97, "C2–H3": 1.1, "C2–H4": 1.1, "C2–H5": 1.1, "Al1–H7": 1.83}, "bader_charge_e": -1.23, "bader_charges_e": {"Al1": 1.07, "C2": -0.71, "H3": -0.01, "H4": 0.01, "H5": 0.01, "H6": -0.74, "H7": -0.86}, "work_function_eV": {"clean": 4.3, "with_it": 4.35}, "d_band_centre_of_the_bonded_atoms_when_clean_eV": 1.23, "largest_move_of_a_slab_atom_Å": 0.14, "structure_Å": "Al1 0.00 0.00 1.36; C2 -0.65 -0.34 3.18; H3 -1.57 -0.95 3.17; H4 0.10 -0.88 3.77; H5 -0.88 0.60 3.70; H6 2.05 -1.96 1.43; H7 1.19 1.35 1.71; Ti(s) -0.25 -0.18 -1.31; Al(s) -1.62 -2.34 -0.04; Al(s) 1.21 2.02 0.12; Al(s) 1.12 -2.31 0.07; Al(s) -1.59 1.98 -0.05"}}, "notes": ["No barrier was sought between the gas and its adsorbed state."], "run_times": ["a search for a fragment's poses with the learned potential PET-MAD (91 atoms): 225 s on 16 vCPUs (Intel Xeon).", "a search for a step's saddles with the learned potential PET-MAD (91 atoms): 815 s on 16 vCPUs (Intel Xeon).", "rev-vdW-DF2 search for a saddle and its ends in our DFT code, with the learned potential PET-MAD choosing the steps (91 atoms): 1,071 s on 16 vCPUs (Intel Xeon).", "rev-vdW-DF2 relaxation of a slab in our DFT code (84 atoms): 22 s on 16 vCPUs (AMD EPYC).", "rev-vdW-DF2 single point on a slab in our DFT code, with a search for lower electronic states, 3 runs (84 to 91 atoms): 16 to 228 s each on 16 vCPUs (AMD EPYC).", "r²SCAN+rVV10 single point on a slab in our DFT code, with a search for lower electronic states, 2 runs (84 to 91 atoms): 87 to 241 s each on 16 vCPUs (AMD EPYC, Intel Xeon).", "optB88-vdW single point on a slab in our DFT code, with a search for lower electronic states, 2 runs (84 to 91 atoms): 23 to 114 s each on 16 vCPUs (AMD EPYC, Intel Xeon).", "RPBE single point on a slab in our DFT code, with a search for lower electronic states, 2 runs (84 to 91 atoms): 21 to 27 s each on 16 vCPUs (AMD EPYC).", "searches for saddles and their ends with a learned potential, and not DFT (91 atoms): 30 s on one shared H100.", "rev-vdW-DF2 force constants of an adsorbate by finite differences in our DFT code, 2 runs (91 atoms): 176 to 265 s each on 16 vCPUs (AMD EPYC)."]}